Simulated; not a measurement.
{"material": "GaS on ZrSSe", "family": "stacked monolayers of unlike semiconductors", "design": {"first": "ZrSSe", "second": "GaS"}, "what": "The band offsets of one monolayer on another. The barrier for an electron is the second sheet's conduction edge less the first's, and for a hole the first's valence edge less the second's. Where a sheet's two faces are of different elements, the one named last faces the other sheet. A polar sheet's free structure may be given either way up. No sheet's stability was tested. Structures are Cartesian, in Å.", "method": "Each free sheet is relaxed in r²SCAN+rVV10 within its structure type, after a rough relaxation in PBEsol. Its band edges against the vacuum are HSE06's, with r²SCAN's shift by spin–orbit coupling. A slightly strained common cell, relaxed in r²SCAN+rVV10, adds the dipole that joining makes. It stands for a twisted or incommensurate stack, on which the spacing and binding depend. The sheets' mixing of states and screening of each other are left out, as are excitons, and an alloy is one ordered cell. All is in VASP, without spin polarisation.", "check_against_measurements": {"summary": "No barrier for electrons was scored against a measurement in this family. Five between dichalcogenides of Mo, W or Pt were missed by 0.07 eV on average (Baranowski 2017, Li 2021, Catanzaro 2023, Zhao 2024, Zhang 2025). The one that was found for another sheet, from MoS₂ into BN, is converted from two measurements for holes that disagree (Xing 2020, Huberich 2026), and the calculation is 1.3 eV under their mean. The barrier for holes failed its check, mostly through doubtful measurements that it missed by up to 2.8 eV, as from WSe₂ into SnS₂ (Zribi 2019). It was 0.4 to 0.5 eV too small into BN from three dichalcogenides (Ulstrup 2019, Sushko 2020, Magorrian 2022), and 0.4 too large from MoSe₂ into PbI₂ (Xiao 2020). From WS₂ into GaS it is 0.97 eV, against 0.58 for stoichiometric GaS and 0.92 for a sulphur-poor film (Lu 2021). The least change below is a guess from those misses. No binding energy was checked.", "properties": {"barrier for electrons": {"bar": "unchecked", "least_change_taken_as_resolved": "0.6 eV"}}, "failed": {"barrier for holes": "an error in a change of 1.12 eV, against a bar of 0.35 and 1.07 for predicting no change, mostly through three doubtful measurements among nine"}}, "caution": "Some of these results are doubtful; see the notes after them.", "first": {"name": "ZrSSe", "formula": "ZrSeS", "structure_type": "octahedra, like CdI₂", "edges_against_the_facing_vacuum_eV": {"r2SCAN": {"valence": -6.253, "conduction": -5.174}, "HSE06": {"valence": -6.505, "conduction": -5.016}, "HSE06_with_spin_orbit_shift": {"valence": -6.389, "conduction": -5.012}}, "edges_in_this_cell's_zone": ["Γ", "M"], "gap_eV": 1.376, "least_direct_gap_eV": 1.981, "vacuum_rise_from_far_to_facing_side_eV": 0.084, "before_relaxing": {"symbols": ["S", "Zr", "Se"], "cell": [[3.6751, 0.0, 0.0], [-1.83755, 3.18273, 0.0], [0.0, 0.0, 17.151943]], "positions": [[-0.0, 2.12182, 7.0], [0.0, 0.0, 8.450097], [1.83755, 1.06091, 10.151943]]}, "relaxed": {"symbols": ["S", "Zr", "Se"], "cell": [[3.73564, 0.0, 0.0], [-1.86782, 3.235159, 0.0], [0.0, 0.0, 17.006284]], "positions": [[-0.0, 2.156773, 7.0], [-0.0, 0.0, 8.38677], [1.86782, 1.078386, 10.006284]]}}, "second": {"name": "GaS", "formula": "GaS", "structure_type": "like GaSe, with pairs of bonded cations", "edges_against_the_facing_vacuum_eV": {"r2SCAN": {"valence": -6.477, "conduction": -3.628}, "HSE06": {"valence": -6.811, "conduction": -3.51}, "HSE06_with_spin_orbit_shift": {"valence": -6.807, "conduction": -3.509}}, "edges_in_this_cell's_zone": ["0.34 Å⁻¹ from Γ", "M"], "gap_eV": 3.297, "least_direct_gap_eV": 3.82, "vacuum_rise_from_far_to_facing_side_eV": 0.0, "before_relaxing": {"symbols": ["S", "Ga", "Ga", "S"], "cell": [[3.4958, 0.0, 0.0], [-1.7479, 3.027452, 0.0], [0.0, 0.0, 18.517846]], "positions": [[0.0, 2.018301, 7.0], [0.0, 0.0, 8.038923], [0.0, 0.0, 10.478923], [0.0, 2.018301, 11.517846]]}, "relaxed": {"symbols": ["S", "Ga", "Ga", "S"], "cell": [[3.574396, 0.0, 0.0], [-1.787198, 3.095518, 0.0], [0.0, 0.0, 18.595889]], "positions": [[-0.0, 2.063679, 7.0], [-0.0, 0.0, 8.078039], [-0.0, 0.0, 10.51785], [-0.0, 2.063679, 11.595889]]}}, "alignment": "type I, with both carriers lowest in ZrSSe", "barriers_from_first_into_second_eV": {"electron": 1.406, "hole": 0.515}, "stack": {"principal_strains": [[-0.002, -0.002], [0.0021, 0.0021]], "spacing_A": 3.426, "rigid_binding_meV_per_A2": 13.16, "rise_of_second_sheet_by_the_dipole_eV": -0.097, "before_relaxing": {"symbols": ["S", "Zr", "Se", "S", "Zr", "Se", "S", "Zr", "Se", "S", "Zr", "Se", "S", "Zr", "Se", "S", "Zr", "Se", "S", "Zr", "Se", "S", "Zr", "Se", "S", "Zr", "Se", "S", "Zr", "Se", "S", "Zr", "Se", "S", "Zr", "Se", "S", "Ga", "Ga", "S", "S", "Ga", "Ga", "S", "S", "Ga", "Ga", "S", "S", "Ga", "Ga", "S", "S", "Ga", "Ga", "S", "S", "Ga", "Ga", "S", "S", "Ga", "Ga", "S", "S", "Ga", "Ga", "S", "S", "Ga", "Ga", "S", "S", "Ga", "Ga", "S", "S", "Ga", "Ga", "S", "S", "Ga", "Ga", "S", "S", "Ga", "Ga", "S"], "cell": [[12.914179, 0.0, 0.0], [-6.457089, 11.184008, 0.0], [0.0, 0.0, 24.941173]], "positions": [[-1.076181, 9.320006, 7.0], [-3.228544, 9.320006, 8.38677], [-2.152363, 7.456005, 10.006284], [-1.076181, 5.592004, 7.0], [-3.228545, 5.592004, 8.38677], [-2.152363, 3.728003, 10.006284], [2.152364, 7.456005, 7.0], [0.0, 7.456005, 8.38677], [1.076182, 5.592004, 10.006284], [5.380909, 9.320006, 7.0], [3.228545, 9.320006, 8.38677], [4.304726, 7.456005, 10.006284], [2.152364, 3.728003, 7.0], [0.0, 3.728003, 8.38677], [1.076181, 1.864001, 10.006284], [5.380909, 5.592004, 7.0], [3.228545, 5.592004, 8.38677], [4.304726, 3.728003, 10.006284], [-4.304726, 7.456005, 7.0], [6.45709, 7.456005, 8.38677], [7.533271, 5.592004, 10.006284], [2.152364, 0.0, 7.0], [0.0, 0.0, 8.38677], [-5.380908, 9.320006, 10.006284], [5.380909, 1.864001, 7.0], [3.228545, 1.864001, 8.38677], [4.304726, 0.0, 10.006284], [8.609453, 3.728003, 7.0], [6.45709, 3.728003, 8.38677], [7.533271, 1.864001, 10.006284], [8.609453, 0.0, 7.0], [6.45709, 0.0, 8.38677], [1.076182, 9.320006, 10.006284], [-1.076181, 1.864001, 7.0], [9.685635, 1.864001, 8.38677], [10.761816, 0.0, 10.006284], [9.250586, 1.317077, 17.941173], [10.740684, 2.750925, 16.863134], [10.740684, 2.750925, 14.423323], [9.250586, 1.317077, 13.345284], [6.76709, 3.898002, 17.941173], [8.257188, 5.33185, 16.863134], [8.257188, 5.33185, 14.423323], [6.76709, 3.898002, 13.345284], [5.773691, 0.456769, 17.941173], [7.263789, 1.890617, 16.863134], [7.263789, 1.890617, 14.423323], [5.773691, 0.456769, 13.345284], [4.283594, 6.478927, 17.941173], [5.773692, 7.912775, 16.863134], [5.773692, 7.912775, 14.423323], [4.283594, 6.478927, 13.345284], [3.290195, 3.037694, 17.941173], [4.780293, 4.471541, 16.863134], [4.780293, 4.471541, 14.423323], [3.290195, 3.037694, 13.345284], [-4.160293, 10.780469, 17.941173], [3.786895, 1.030308, 16.863134], [3.786895, 1.030308, 14.423323], [-4.160293, 10.780469, 13.345284], [1.800098, 9.059852, 17.941173], [3.290196, 10.493699, 16.863134], [3.290196, 10.493699, 14.423323], [1.800098, 9.059852, 13.345284], [0.806699, 5.618619, 17.941173], [2.296797, 7.052466, 16.863134], [2.296797, 7.052466, 14.423323], [0.806699, 5.618619, 13.345284], [-0.186699, 2.177386, 17.941173], [1.303399, 3.611233, 16.863134], [1.303399, 3.611233, 14.423323], [-0.186699, 2.177386, 13.345284], [5.276992, 9.92016, 17.941173], [0.31, 0.17, 16.863134], [0.31, 0.17, 14.423323], [5.276992, 9.92016, 13.345284], [-1.676797, 8.199544, 17.941173], [-0.186699, 9.633391, 16.863134], [-0.186699, 9.633391, 14.423323], [-1.676797, 8.199544, 13.345284], [10.243984, 4.758311, 17.941173], [-1.180097, 6.192158, 16.863134], [-1.180097, 6.192158, 14.423323], [10.243984, 4.758311, 13.345284], [7.760488, 7.339235, 17.941173], [-3.663593, 8.773083, 16.863134], [-3.663593, 8.773083, 14.423323], [7.760488, 7.339235, 13.345284]]}, "relaxed": {"symbols": ["S", "Zr", "Se", "S", "Zr", "Se", "S", "Zr", "Se", "S", "Zr", "Se", "S", "Zr", "Se", "S", "Zr", "Se", "S", "Zr", "Se", "S", "Zr", "Se", "S", "Zr", "Se", "S", "Zr", "Se", "S", "Zr", "Se", "S", "Zr", "Se", "S", "Ga", "Ga", "S", "S", "Ga", "Ga", "S", "S", "Ga", "Ga", "S", "S", "Ga", "Ga", "S", "S", "Ga", "Ga", "S", "S", "Ga", "Ga", "S", "S", "Ga", "Ga", "S", "S", "Ga", "Ga", "S", "S", "Ga", "Ga", "S", "S", "Ga", "Ga", "S", "S", "Ga", "Ga", "S", "S", "Ga", "Ga", "S", "S", "Ga", "Ga", "S"], "cell": [[12.914179, 0.0, 0.0], [-6.457089, 11.184008, 0.0], [0.0, 0.0, 25.030449]], "positions": [[-1.078942, 9.319542, 7.000507], [-3.229041, 9.32075, 8.395867], [-2.156566, 7.448622, 10.009098], [-1.076342, 5.590333, 7.0], [9.685109, 5.591335, 8.38956], [-2.149292, 3.722304, 10.013917], [2.152477, 7.458386, 7.000034], [-0.000668, 7.456584, 8.391591], [1.080531, 5.591783, 9.998965], [5.381285, 9.320909, 7.001041], [3.22893, 9.320332, 8.393715], [4.304074, 7.462929, 10.010981], [2.153974, 3.725502, 7.000286], [-0.000611, 3.726626, 8.393262], [1.081967, 1.861902, 10.017312], [5.383198, 5.592889, 7.000566], [3.229904, 5.591786, 8.388541], [4.309821, 3.732686, 10.014822], [8.607221, 7.456747, 7.00103], [6.458265, 7.45615, 8.395765], [7.534655, 5.591062, 10.020115], [2.153297, -0.000921, 7.001332], [-0.000123, -0.000594, 8.393231], [7.531725, 9.320401, 10.02304], [5.380593, 1.864488, 7.000685], [3.228404, 1.864063, 8.3948], [4.302521, -0.001293, 10.019348], [8.608552, 3.726396, 7.000897], [6.457544, 3.727963, 8.392377], [7.531206, 1.863906, 10.020843], [8.610322, 0.001548, 7.000633], [6.456473, 0.001288, 8.389687], [1.068769, 9.322857, 10.006713], [-1.075492, 1.863488, 7.000721], [9.685385, 1.863052, 8.393084], [10.761274, 0.002343, 10.019947], [9.248779, 1.317336, 18.028586], [10.739011, 2.751252, 16.95528], [10.738348, 2.750817, 14.512556], [9.249789, 1.317104, 13.435573], [6.766309, 3.89765, 18.028926], [8.257633, 5.330638, 16.954591], [8.255623, 5.331293, 14.512583], [6.764941, 3.896951, 13.434091], [5.773205, 0.456667, 18.030449], [7.260703, 1.890312, 16.953342], [7.261662, 1.890789, 14.511843], [5.776867, 0.457554, 13.435526], [4.283415, 6.479145, 18.028938], [5.774164, 7.912879, 16.954925], [5.77591, 7.914015, 14.512347], [4.282346, 6.472193, 13.445531], [3.289105, 3.036234, 18.029334], [4.778549, 4.47065, 16.954983], [4.778936, 4.468385, 14.514335], [3.284394, 3.034219, 13.439927], [-4.159846, 10.779664, 18.027501], [3.787172, 1.028574, 16.953655], [3.786609, 1.02731, 14.511516], [-4.160041, 10.781233, 13.431484], [1.801233, 9.061294, 18.028449], [3.290397, 10.495756, 16.954356], [3.294116, 10.496865, 14.513491], [1.80713, 9.057809, 13.449586], [0.807897, 5.618774, 18.028413], [2.297822, 7.054233, 16.955245], [2.299899, 7.054019, 14.519294], [0.804853, 5.619448, 13.457217], [-0.187372, 2.17591, 18.028332], [1.302683, 3.609492, 16.955857], [1.301773, 3.605741, 14.515547], [-0.193443, 2.178893, 13.437275], [5.27636, 9.921155, 18.028614], [0.310586, 0.170047, 16.954269], [0.311233, 0.169807, 14.509809], [5.278, 9.91729, 13.433179], [-1.674976, 8.201986, 18.028407], [-0.185029, 9.635673, 16.953631], [-0.184248, 9.637731, 14.516159], [-1.670457, 8.206587, 13.447226], [-2.670123, 4.759079, 18.028966], [-1.179328, 6.19404, 16.955904], [-1.18257, 6.194982, 14.517507], [-2.672431, 4.764364, 13.442302], [7.761579, 7.338788, 18.029132], [-3.661948, 8.770638, 16.953663], [-3.664726, 8.772179, 14.511581], [7.761984, 7.338708, 13.433214]]}}, "notes_on_the_results": {"warnings": ["One barrier is too near zero for this method to settle the type of alignment."]}, "run_times": ["r²SCAN+rVV10 relaxation of a free sheet in VASP, on 9×9 k-points, 2 runs (3 to 4 atoms): 364 to 398 s each on 16 vCPUs (AMD EPYC).", "r²SCAN and HSE06 bands of a free sheet in VASP, on 12×12 k-points (3 atoms): 125 s on 16 vCPUs (Intel Xeon).", "r²SCAN bands of a free sheet with spin–orbit coupling in VASP, on 24×24 k-points (3 atoms): 272 s on 16 vCPUs (AMD EPYC).", "r²SCAN and HSE06 bands of a free sheet in VASP, on 18×18 k-points (4 atoms): 616 s on 16 vCPUs (AMD EPYC).", "r²SCAN bands of a free sheet with spin–orbit coupling in VASP, on 36×36 k-points (4 atoms): 1,015 s on 16 vCPUs (AMD EPYC).", "r²SCAN+rVV10 search for the stack's spacing in VASP, on 2×2 k-points (88 atoms): 1,533 s on 60 vCPUs (Intel Xeon).", "r²SCAN+rVV10 relaxation of the stack in VASP, on 2×2 k-points (88 atoms): 2,349 s on 60 vCPUs (AMD EPYC).", "r²SCAN+rVV10 energy and dipole of the stack in VASP, on 2×2 k-points (88 atoms): 1,069 s on 60 vCPUs (Intel Xeon).", "r²SCAN+rVV10 energy and dipole of the stack's lower sheet in VASP, on 2×2 k-points (36 atoms): 609 s on 60 vCPUs (Intel Xeon).", "r²SCAN+rVV10 energy and dipole of the stack's upper sheet in VASP, on 2×2 k-points (52 atoms): 791 s on 60 vCPUs (AMD EPYC)."]}